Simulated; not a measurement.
{"formula": "Fe4Ni15Pt", "space_group": "P4/mmm", "property": "plasma frequency and Fermi velocity", "method": {"name": "r²SCAN", "program": "The DFT code and BoltzTraP2 26.3.1", "known_error": "In our tests on 28 metals, its plasma frequencies missed the measured ones by 13% in the median and were mostly too high, most of all in the magnets Fe and FeSn, at 1.7 and 2.6 times the measured."}, "notes": ["BoltzTraP2 interpolated the bands from 11115 irreducible k-points. The sums over the Fermi surface are at 300 K, without spin–orbit coupling. The plasma frequency is Drude's, unscreened. All electrons are taken to have one mean free path λ, which isn't calculated. Correlations that make electrons heavier are left out.", "These are the figures of the magnetic order that is given, and can change much with that order.", "The remaining notes are on the crystal's structure and ground state.", "r²SCAN puts the magnetic metals Cr, Fe and Co too low in energy beside many of their compounds, so one that has been made can seem unstable, most of all where that element is among its competing phases.", "r²SCAN can give a metal moments that are too large, or that the real one lacks, and can choose the wrong order."], "structure": {"cell": {"a": 3.541, "c": 17.63}, "sites": [["Fe", "2g", 0, 0, 0.203], ["Fe", "2g", 0, 0, 0.4011], ["Ni", "1c", 0.5, 0.5, 0], ["Ni", "2e", 0, 0.5, 0.5], ["Ni", "2h", 0.5, 0.5, 0.204], ["Ni", "2h", 0.5, 0.5, 0.4013], ["Ni", "4i", 0, 0.5, 0.106], ["Ni", "4i", 0, 0.5, 0.3025], ["Pt", "1a", 0, 0, 0]], "relaxed_in": "r²SCAN", "starting_structure": "a calculated one from the Alexandria database"}, "values": {"plasma_frequency_eV": 5.56, "rms_fermi_velocity_1e5_m_per_s": 4.39, "resistivity_times_mean_free_path_1e-16_ohm_m2": 9.98, "lowest_plasma_frequency_eV": 5.27, "highest_plasma_frequency_eV": 5.7, "resistivity_times_mean_free_path_along_best_axis_1e-16_ohm_m2": 8.99, "resistivity_times_mean_free_path_along_worst_axis_1e-16_ohm_m2": 12.8, "spin_polarisation_of_current_percent": 72}, "ground_state": {"method": "r²SCAN", "program": "dft", "energy_above_hull_meV_per_atom": 13, "magnetic_order": "ferromagnetic"}, "notes_on_the_results": {"notes": ["The plasma frequency is 5.70 eV in the ab plane and 5.27 along c, with a root mean square of 5.56.", "The resistivity times λ is 8.99 × 10⁻¹⁶ Ω m² in the ab plane and 12.8 along c, with a harmonic mean of 9.98.", "The mean plasma frequency is 5.15 eV for the majority spin and 2.09 eV for the minority spin, which add in squares. In these sums the two spins have 0.15 and 0.53 states per eV and atom, with root-mean-square velocities of 8.66 and 1.87 × 10⁵ m/s. With one relaxation time, the current's spin polarisation is 72%, in favour of the majority spin."]}, "run_times": {"this_property": ["r²SCAN single point with band energies, 110 runs (20 atoms, 1,014 k-points, spin-polarised): from 31 s (bands at 45 k-points) to 3.9 min (bands at 160 k-points) on 16 vCPUs, summing to 4.0 h.", "BoltzTraP2, band interpolation and Boltzmann transport, 5 runs (20 atoms): from 21 s (38 bands, 45 irreducible k-points) to 55 s (43 bands, 1,520 irreducible k-points) on 4 vCPUs (AMD EPYC), summing to 3.2 min.", "BoltzTraP2, band interpolation and Boltzmann transport, 2 runs (20 atoms, 43 bands): 2.1 min (4,085 irreducible k-points) and 18 min (11,115 irreducible k-points) on 32 vCPUs.", "Together these used 74 vCPU-hours."]}}